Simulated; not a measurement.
{"formula": "BiPS4", "space_group": "Ibca", "property": "point defect", "of": {"defect": "Bi on S's site", "site": ["S", "16f", 0.0958, 0.1108, 0.4964]}, "method": {"name": "r²SCAN+rVV10 supercell at one k-point, searched from several starting structures in PBEsol, corrected for its size, and set against HSE06's band edges", "program": "VASP 6.6.1, with our DFT code for the band edges and the permittivity, and pydefect 0.10.1 for the correction", "known_error": "This sort of defect wasn't checked systematically, but donors' levels deeper than 0.1 eV were 0.4 eV from measured ones on average, and anion vacancies' 0.6 eV; formation energies were 0.5 eV off for Schottky and Frenkel pairs, nearly all in halides, and a like calculation of neutral oxygen vacancies was 0.8 eV off."}, "notes": ["The remaining notes are on the crystal's structure and ground state.", "Without spin–orbit coupling, the gap in r²SCAN+rVV10 of a compound of Pb, Bi or Po can be far wider than the real one, as it is in PbTe and Bi₂Te₃.", "With spin–orbit coupling a gap in r²SCAN+rVV10 is usually too narrow, so it needn't be nearer the real one than the gap without."], "caution": "Some of these results are doubtful; see the notes after them.", "structure": {"cell": {"a": 11.058, "b": 10.6, "c": 19.535}, "sites": [["Bi", "8e", 0, 0.25, 0.1059], ["Bi", "8e", 0, 0.25, 0.3624], ["P", "8c", 0.0366, 0, 0.25], ["P", "8d", 0.25, 0.2814, 0], ["S", "16f", 0.0707, 0.0046, 0.6646], ["S", "16f", 0.0958, 0.1108, 0.4964], ["S", "16f", 0.1409, 0.1584, 0.2578], ["S", "16f", 0.2404, 0.1738, 0.0864]], "relaxed_in": "r²SCAN+rVV10", "starting_structure": "a measured one from the Crystallography Open Database"}, "values": {"stable_charges": null, "transition_levels": null, "formation_energy_with_fermi_level_at_valence_band_top_eV": null, "formation_energy_with_fermi_level_in_mid_gap_eV": null}, "ground_state": {"method": "r²SCAN+rVV10", "program": "our DFT code", "energy_above_hull_meV_per_atom": 0, "magnetic_order": "none"}, "notes_on_the_results": {"notes": ["Charges from +3 to −1 were calculated, in a supercell of 48 atoms whose images lie 10.6 Å apart. There, at one mean-value k-point, away from Γ, VASP relaxed 18 defect structures with PBEsol, and then, with r²SCAN+rVV10, the best at each charge that the defect held. A relaxation stops, often at its first step in the second functional, once it is predicted to gain under 4 meV more in the first or 8 meV in the second, and that gain is counted. One that runs out of steps may have up to 50 meV left. The size correction (after Kumagai and Oba) uses a static permittivity taken as 25 to 96 by axis. In our DFT code's perturbation theory with r²SCAN a polar vibration is too near zero in frequency to fix the permittivity, and that vibration is taken as real and very soft. Of three sites it is on the one that is lowest at a charge of −1, by 0.05 and 0.21 eV in PBEsol. Its other charges were started only there, and on another site its levels may differ. Of the four sites that S has, only three were calculated.", "The band edges are HSE06's, by our DFT code, 2.3 eV apart. Aligned by the mean electrostatic potential, HSE06's valence-band top lies 0.38 eV below r²SCAN+rVV10's, and its conduction-band bottom 0.13 eV above r²SCAN+rVV10's, whose gap is 1.78 eV with the supercell's settings. These values leave out spin–orbit coupling, which narrows the ground state's gap by 0.38 eV. Unless it is said below, a deep level stays put while those edges move, so its depth changes by that edge's shift.", "The defect's levels aren't settled, since at a charge of +3 the whole cell rearranged. Started from the same rearrangement, the perfect supercell gains nothing that matters in PBEsol, so the rearrangement is the defect's own, and reaches too far for this cell.", "The study goes on without counting those runs of the defect, so none of the numbers below is settled. As the Fermi level rises through the gap, the defect's charge goes from +3 to +1, then −1. (+3/+1) lies 1.25 eV above the valence-band top and 1.04 eV below the conduction-band bottom. It takes more than one electron at once (negative U), and there the charge +2 lies 0.16 eV higher. (+1/−1) lies 1.47 eV above the valence-band top and 0.82 eV below the conduction-band bottom. It takes more than one electron at once (negative U), and there the charge 0 lies 0.13 eV higher. A missing state could only deepen the acceptor level.", "At a charge of −1, it has 1 P at 2.61 Å, 1 S at 2.98 Å and 2 Bi at 3.06 to 3.11 Å, where S had 1 P at 2.05 Å, 2 Bi at 2.81 to 3.19 Å and 1 S at 3.17 Å, and lies 0.5 Å off the site. At a charge of +1, it has 1 P at 2.66 Å, 2 S at 2.76 to 3.02 Å and 2 Bi at 3.14 to 3.21 Å, where S had 1 P at 2.05 Å, 2 Bi at 2.81 to 3.19 Å and 1 S at 3.17 Å, and lies 0.7 Å off the site. At a charge of +3, it has 5 S at 2.68 to 3.17 Å and 2 P at 2.99 to 3.12 Å, where S had 1 P at 2.05 Å and 1 Bi at 2.81 Å (of which 1 Bi is now 3.70 Å away), and lies 1.5 Å off the site, and one Bi atom has moved 0.8 Å away from the defect's site.", "Formation energy, not settled: 1.59 eV with the Fermi level in mid-gap (−1.84 eV at the valence-band top and 1.31 eV at the conduction-band bottom), under the conditions of growth that favour the defect most, with chemical potentials, counted from the elements at 0 K, of −0.61 eV for Bi and −0.35 eV for S, in equilibrium with solid Bi₂S₃ from the Materials Project and solid Bi₄(P₂S₆)₃ (structure by analogy). Under the conditions that favour it least, it costs 1.27 eV more. Where the energy is below zero, the defect would form until it had moved the Fermi level.", "At a charge of −1 the defect can capture a hole from the valence-band top, which frees 1.34 eV. Its luminescence isn't settled, since its levels aren't, so these numbers are only for information. The atoms then move, by 6.5 amu^½ Å in mass-weighted distance, and give 0.44 eV to phonons, so the emission peaks at 0.90 eV. Of that relaxation, 0.18 eV is the correction for the cell's size, mostly for the ions' polarisation beyond it. The motion and its forces are only those within the cell. By the forces that set off that motion, the phonons' mean energy is 22 meV, and so the Huang–Rhys factor is 20. That makes the band 0.23 eV wide at half its height in the cold, and 0.36 eV at 300 K. The two states' parabolas cross 0.46 eV up, which is the classical barrier to capture without light. Any error in HSE06's gap passes into these energies. This capture is at the level (0/−1), 1.34 eV above the valence-band top and 0.95 eV below the conduction-band bottom. That isn't among the levels above, since the state at a charge of 0 misses being stable by 0.13 eV where it comes nearest. In that state, with one unpaired electron and 54% of the atoms' spin on one Bi, it has 1 P at 2.61 Å, 1 S at 2.97 Å and 2 Bi at 3.07 to 3.23 Å, where S had 1 P at 2.05 Å, 2 Bi at 2.81 to 3.19 Å and 1 S at 3.17 Å, and lies 0.5 Å off the site.", "At a charge of +3 at least one starting structure didn't settle, or rearranged the whole cell, and is left out. Not every starting structure settled in the search for a distortion that traps an electron at a charge of +1, so a lower state at a charge of 0 may have been missed.", "These further numbers aren't settled. Another state at a charge of +3 isn't counted, since the whole cell rearranged. If it is counted, then by r²SCAN+rVV10's own states, at +3, +2, +1, 0 and −1, (+3/+1) lies 0.89 eV below the conduction-band bottom. The formation energy in mid-gap is then 1.29 eV, under the conditions of growth that favour the defect most. At a charge of 0 the search for a trapped electron found one that is bound by 0.70 eV, but its level reached the gap's other edge, where this method can't follow it. The distortion that traps the electron costs 0.77 eV, so that its light would peak at 0.81 eV.", "No charge more positive than +3 was calculated, though it may reach one, so a level may be missing, and the formation energy too high. Only the nearest neighbours are listed, so longer bonds may be left out.", "The remaining notes are on the crystal's structure and ground state.", "An estimate puts this formula's other structure higher. It rests on a stored DFT result in our DFT code's r²SCAN+D4, shifted by a fit to the scale of our DFT code's r²SCAN+rVV10. Only the shift depends on a structure that a learned potential relaxed.", "The ground state's band edges weren't searched for again with spin–orbit coupling, so its gap with that may be too wide."]}, "run_times": {"this_property": ["Our DFT code, r²SCAN single point (48 atoms, 12 k-points): 49 s on 4 vCPUs (AMD EPYC).", "Our DFT code, r²SCAN single point (48 atoms, 32 k-points): 18 s on 16 vCPUs (AMD EPYC).", "Our DFT code, r²SCAN single point with band energies, 4 runs (48 atoms): from 14 s (12 k-points, bands at 4 k-points) to 41 s (12 k-points, bands at 37 k-points) on 16 vCPUs (AMD EPYC), summing to 89 s.", "Our DFT code, HSE06 single point with band energies (48 atoms, 9 k-points, bands at 2 k-points): 4.8 min on 32 vCPUs (AMD EPYC).", "Our DFT code, r²SCAN DFPT Γ-point phonons, permittivity and Born charges with their ground state (48 atoms, 16 k-points, further k-points of its own for the field's response): 6.0 min on 16 vCPUs (AMD EPYC).", "Our DFT code, r²SCAN DFPT Γ-point phonons with their ground state (48 atoms, 72 k-points): 21 min on 16 vCPUs (AMD EPYC).", "pydefect, finite-size charge corrections, 27 runs: 2 to 3 s each on 4 vCPUs (AMD EPYC), summing to 65 s.", "Its runs, timed or not, include those on the perfect crystal, and any on an element, but not those behind its hull of competing phases."]}}